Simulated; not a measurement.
{"series": "Exchange of dmpd in Ru(dmpd)Z with H2, in the gas", "what_changes": "the ligand Z, which stays", "about": "These values are gathered from the members' own records, and the series may have further members that aren't given here. A pair of members is compared in the methods that have both. The methods disagree on it if two put it in opposite orders, each by more than any stated margin, and it's otherwise too close to tell if one is within that margin. Signs are counted likewise. A percentage is null where the mean size is within the margin. Agreement between methods doesn't show that they're right.", "quantities": [{"quantity": "the reaction's enthalpy at 298 K, in kJ/mol", "methods_and_checks": ["Single points, in Gaussian bases, on PBE0-D3(BJ) structures, with shared vibrational and spin–orbit terms. CCSD(T) is in a triple-zeta basis, with MP2's correction to quadruple zeta. A member may never have been made. The check that follows covers only the members that are marked as within it. On 30 measured exchange enthalpies (nearly all the mean, per ligand, of replacing all of a centre's halides, methyls or hydrides with HF or water), ωB97M-V is off by a mean of 5 kJ/mol (11%), and passes the marks that were set beforehand."], "members": [{"member": "RuCp(dmpd) (Z = Cp)", "note": "ωB97M-V's reaction energy is 28 kJ/mol below CCSD(T)'s 289 (both electronic), so the main value is unsure.", "ωB97M-V": 267.9, "PBE0-D3(BJ)": 274.9, "r²SCAN-D4": 283.5, "ωB97M(2)": 310.4, "CCSD(T)": 295.6}, {"member": "Ru(MeCp)(dmpd) (Z = MeCp, methylcyclopentadienyl)", "note": "ωB97M-V's reaction energy is 27 kJ/mol below CCSD(T)'s 287 (both electronic), so the main value is unsure.", "ωB97M-V": 266.8, "PBE0-D3(BJ)": 272.2, "r²SCAN-D4": 278.9, "ωB97M(2)": 307.8, "CCSD(T)": 293.3}, {"member": "Ru(EtCp)(dmpd) (Z = EtCp, ethylcyclopentadienyl)", "note": "ωB97M-V's reaction energy is 26 kJ/mol below CCSD(T)'s 288 (both electronic), so the main value is unsure.", "ωB97M-V": 268.9, "PBE0-D3(BJ)": 274.0, "r²SCAN-D4": 281.4, "ωB97M(2)": 310.0, "CCSD(T)": 294.8}, {"member": "Ru(dmpd)2 (Z = dmpd, 2,4-dimethylpentadienyl)", "note": "The reaction energy by ωB97M(2) lies 41 kJ/mol outside the range of ωB97M-V, PBE0-D3(BJ) and r²SCAN-D4. Either side may be wrong, as where one determinant describes a species badly.", "ωB97M-V": 222.3, "PBE0-D3(BJ)": 219.0, "r²SCAN-D4": 223.8, "ωB97M(2)": 264.6, "CCSD(T)": 246.2}], "agreement": {"margin": 4.0, "all methods": {"on_each_member's_sign": {"agree": 4, "disagree": 0}, "on_each_pair's_order": {"agree": 3, "disagree": 0, "too_close_to_tell": 3}}, "PBE0-D3(BJ) against ωB97M-V": {"on_each_member's_sign": {"agree": 4, "disagree": 0}, "on_each_pair's_order": {"agree": 3, "disagree": 0, "too_close_to_tell": 3}, "mean_difference": 3.55, "mean_absolute_difference_as_percent_of_the_mean_size": 2.0, "mean_absolute_difference_in_changes_between_members_as_percent_of_their_mean_size": 22.1}, "r²SCAN-D4 against ωB97M-V": {"on_each_member's_sign": {"agree": 4, "disagree": 0}, "on_each_pair's_order": {"agree": 3, "disagree": 0, "too_close_to_tell": 3}, "mean_difference": 10.4, "mean_absolute_difference_as_percent_of_the_mean_size": 4.1, "mean_absolute_difference_in_changes_between_members_as_percent_of_their_mean_size": 30.3}, "ωB97M(2) against ωB97M-V": {"on_each_member's_sign": {"agree": 4, "disagree": 0}, "on_each_pair's_order": {"agree": 3, "disagree": 0, "too_close_to_tell": 3}, "mean_difference": 41.7, "mean_absolute_difference_as_percent_of_the_mean_size": 16.3, "mean_absolute_difference_in_changes_between_members_as_percent_of_their_mean_size": 4.0}, "CCSD(T) against ωB97M-V": {"on_each_member's_sign": {"agree": 4, "disagree": 0}, "on_each_pair's_order": {"agree": 3, "disagree": 0, "too_close_to_tell": 3}, "mean_difference": 26.0, "mean_absolute_difference_as_percent_of_the_mean_size": 10.1, "mean_absolute_difference_in_changes_between_members_as_percent_of_their_mean_size": 8.5}}}, {"quantity": "the saddle point's enthalpy over the separate reactants at 298 K, in kJ/mol", "methods_and_checks": ["Single points, in Gaussian bases, on PBE0-D3(BJ) structures, with shared vibrational and spin–orbit terms. CCSD(T) is in a triple-zeta basis, with MP2's correction to quadruple zeta. A member may never have been made. The check that follows covers only the members that are marked as within it. A check on 9 measured activation energies (of β-hydride elimination from alkyls of B, Al and Ga, and of the decay of SiH4, Si2H6 and GeH4) missed its marks, as only 5 gave a saddle in PBE0. With ωB97M-V added for such saddles, 9 of the same cases give one, and ωB97M-V is off by a mean of 10 kJ/mol (6.3%), and most on Si2H6, whose saddle lies under its products. Its changes between like molecules are 83% off, and too few are clear for a verdict. Any complex of the two reactants isn't calculated here. Where a Lewis acid meets a base such as NH3 or H2O, the barrier from their complex can be higher by 100 kJ/mol or more."], "members": [{"member": "RuCp(dmpd) (Z = Cp)", "note": "In enthalpy the saddle lies below the separate products, so parting those takes more than this barrier. Oxidative addition followed by reductive elimination, a common path on a centre with d electrons to spare, wasn't searched. ωB97M-V's reaction energy is 28 kJ/mol below CCSD(T)'s 289 (both electronic), so the main value is unsure.", "ωB97M-V": 191.4, "PBE0-D3(BJ)": 170.3, "r²SCAN-D4": 164.4, "ωB97M(2)": 198.7, "CCSD(T)": 200.2}, {"member": "Ru(MeCp)(dmpd) (Z = MeCp, methylcyclopentadienyl)", "note": "In enthalpy the saddle lies below the separate products, so parting those takes more than this barrier. Oxidative addition followed by reductive elimination, a common path on a centre with d electrons to spare, wasn't searched. ωB97M-V's reaction energy is 27 kJ/mol below CCSD(T)'s 287 (both electronic), so the main value is unsure.", "ωB97M-V": 190.2, "PBE0-D3(BJ)": 168.7, "r²SCAN-D4": 162.3, "ωB97M(2)": 197.5, "CCSD(T)": 198.9}, {"member": "Ru(EtCp)(dmpd) (Z = EtCp, ethylcyclopentadienyl)", "note": "In enthalpy the saddle lies below the separate products, so parting those takes more than this barrier. Oxidative addition followed by reductive elimination, a common path on a centre with d electrons to spare, wasn't searched. ωB97M-V's reaction energy is 26 kJ/mol below CCSD(T)'s 288 (both electronic), so the main value is unsure.", "ωB97M-V": 192.5, "PBE0-D3(BJ)": 170.4, "r²SCAN-D4": 163.8, "ωB97M(2)": 200.0, "CCSD(T)": 201.0}, {"member": "Ru(dmpd)2 (Z = dmpd, 2,4-dimethylpentadienyl)", "note": "In enthalpy the saddle lies below the separate products, so parting those takes more than this barrier. Oxidative addition followed by reductive elimination, a common path on a centre with d electrons to spare, wasn't searched. The reaction energy by ωB97M(2) lies 41 kJ/mol outside the range of ωB97M-V, PBE0-D3(BJ) and r²SCAN-D4. Either side may be wrong, as where one determinant describes a species badly.", "ωB97M-V": 106.4, "PBE0-D3(BJ)": 99.5, "r²SCAN-D4": 96.2, "ωB97M(2)": 118.7, "CCSD(T)": 108.7}], "agreement": {"margin": 4.0, "all methods": {"on_each_member's_sign": {"agree": 4, "disagree": 0}, "on_each_pair's_order": {"agree": 3, "disagree": 0, "too_close_to_tell": 3}}, "PBE0-D3(BJ) against ωB97M-V": {"on_each_member's_sign": {"agree": 4, "disagree": 0}, "on_each_pair's_order": {"agree": 3, "disagree": 0, "too_close_to_tell": 3}, "mean_difference": -17.9, "mean_absolute_difference_as_percent_of_the_mean_size": 10.5, "mean_absolute_difference_in_changes_between_members_as_percent_of_their_mean_size": 17.7}, "r²SCAN-D4 against ωB97M-V": {"on_each_member's_sign": {"agree": 4, "disagree": 0}, "on_each_pair's_order": {"agree": 3, "disagree": 0, "too_close_to_tell": 3}, "mean_difference": -23.4, "mean_absolute_difference_as_percent_of_the_mean_size": 13.8, "mean_absolute_difference_in_changes_between_members_as_percent_of_their_mean_size": 21.7}, "ωB97M(2) against ωB97M-V": {"on_each_member's_sign": {"agree": 4, "disagree": 0}, "on_each_pair's_order": {"agree": 3, "disagree": 0, "too_close_to_tell": 3}, "mean_difference": 8.6, "mean_absolute_difference_as_percent_of_the_mean_size": 5.1, "mean_absolute_difference_in_changes_between_members_as_percent_of_their_mean_size": 5.9}, "CCSD(T) against ωB97M-V": {"on_each_member's_sign": {"agree": 4, "disagree": 0}, "on_each_pair's_order": {"agree": 3, "disagree": 0, "too_close_to_tell": 3}, "mean_difference": 7.07, "mean_absolute_difference_as_percent_of_the_mean_size": 4.2, "mean_absolute_difference_in_changes_between_members_as_percent_of_their_mean_size": 7.6}}}]}